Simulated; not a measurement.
{"formula": "Rb2Tl3NpS6", "space_group": "C2/m", "property": "refractive index and optical absorption", "method": {"name": "r²SCAN with spin–orbit coupling, by independent particles, with the shift that would give HSE06's gap without the coupling, and without excitons, local fields or phonons", "program": "dft", "known_error": "In our tests it missed 15 measured gaps of compounds of Tl, Pb or Bi by 0.4 eV on average, mostly too low, and eight refractive indices were 4% too high."}, "notes": ["Each transition is smeared by 0.1 eV, which limits how well an onset is placed.", "The remaining notes are on the crystal's structure and ground state.", "Without spin–orbit coupling, a narrow gap in r²SCAN+rVV10 of a compound of Sb, Te, Hg or Tl can be too wide as well as too narrow.", "With spin–orbit coupling a gap in r²SCAN+rVV10 is usually too narrow, so it needn't be nearer the real one than the gap without."], "caution": "Some of these results are doubtful; see the notes after them.", "values": {"refractive_index_at_long_wavelengths": 2.66, "electronic_permittivity": 7.07, "refractive_index_at_589_nm": 2.96, "refractive_index_at_589_nm_by_polarisation": {"at 5° from a": 2.83, "along b": 2.84, "nearly perpendicular to the ab plane": 3.23}, "birefringence_at_long_wavelengths": 0.386, "birefringence_at_589_nm": 0.397, "abbe_number": null, "onset_of_direct_absorption_at_1_per_μm_eV": 1.64, "onset_above_band_gap_eV": 0.09, "onset_of_direct_absorption_at_10_per_μm_eV": 2.21, "direct_absorption_at_589_nm_per_μm": 9.3, "efficiency_of_an_ideal_solar_cell_0.5_μm_thick_by_direct_absorption_percent": 27.9}, "structure": {"cell": {"a": 7.81, "b": 13.528, "c": 7.187, "beta": 110.64}, "sites": [["Rb", "4g", 0, 0.1676, 0], ["Tl", "2c", 0, 0, 0.5], ["Tl", "4h", 0, 0.3413, 0.5], ["Np", "2b", 0, 0.5, 0], ["S", "4i", 0.3107, 0, 0.2269], ["S", "8j", 0.2027, 0.3714, 0.2135]], "relaxed_in": "r²SCAN+rVV10", "starting_structure": "a calculated one from the Alexandria database"}, "ground_state": {"method": "r²SCAN+rVV10", "program": "dft", "energy_above_hull_meV_per_atom": 144, "magnetic_order": "none"}, "notes_on_the_results": {"notes": ["Every transition is moved up by 1.03 eV, which without the coupling would make the least direct gap 1.78 eV, as in HSE06. The coupling narrows r²SCAN's least direct gap by 0.15 eV, to 0.61 eV, which the shift makes 1.64 eV. It narrows r²SCAN's band gap by 0.20 eV, and the same change turns the 1.74 eV in HSE06 into 1.54 eV.", "The absorption at 589 nm is rough: near that height above the edge, a sum on this k-mesh without the coupling is up to 170% off the converged absorption. The absorption that is given below without the coupling is the converged one.", "Up to 9 eV, the mean ε₂, smoothed by 0.1 eV, has peaks of 6.6 at 2.8 eV, 9.6 at 5.7 eV and 5.5 at 7.2 eV.", "Light of 589 nm lies above the direct gap, so the index there is the real part of a complex one, which we haven't tested and which can change fast with the wavelength. The mean index rises by 0.1097 from 656 to 486 nm, for an Abbe number of 17.9, which doesn't count, since the crystal absorbs at or near those wavelengths.", "Sunlight (AM1.5G) offers 27.6 mA/cm² above the band gap of 1.54 eV, of which a film 500 nm thick on a mirror, with no reflection at its front, absorbs 24.4 by direct transitions. With only the radiative loss of a perfect absorber with that gap, a film's efficiency would be 27.9%. That is as uncertain as the absorption near the edge.", "Without the coupling, by the same functional and shift, absorption would reach 1 per μm at 2.10 eV, which is 0.36 eV above its band gap of 1.74 eV; at 589 nm the absorption would be 0.48 per μm and the index 3.28; a film's efficiency would be 18.4%.", "With an empty 5f shell, the real absorption can begin far under HSE06's gap. UO₃'s begins about 1 eV under it (Wei et al., Chem. Sci. 16, 6744, 2025), and uranyl salts absorb from 2.5 eV (Skrodzki et al., Sci. Rep. 8, 11629, 2018), though our HSE06 gives UO₂F₂ a gap of 5.0 eV. The shift exceeds the unshifted direct gap with the coupling, so the strength of the absorption near the edge is uncertain. r²SCAN misplaces the f levels of Np, so the transitions from or to them are unreliable.", "HSE06's own gap with the coupling is 1.33 eV, where this spectrum takes 1.54."]}, "run_times": {"this_property": ["r²SCAN single point, 2 runs (12 atoms): 23 s (30 k-points) and 53 s (120 k-points) on 4 vCPUs (Intel Xeon).", "r²SCAN single point with band energies (12 atoms, 80 k-points, bands at 105 k-points): 20 s on 16 vCPUs (Intel Xeon).", "r²SCAN single point with band energies (12 atoms, 80 k-points, bands at 19 k-points): 47 s on 4 vCPUs (Intel Xeon).", "HSE06 single point with band energies (12 atoms, 40 k-points, bands at 4 k-points): 3.7 min on 16 vCPUs (Intel Xeon).", "r²SCAN+SOC single point with band energies (12 atoms, 40 k-points, with a search for the band edges over many further k-points): 6.0 min on 16 vCPUs (Intel Xeon).", "r²SCAN+SOC ground state and band symmetries (12 atoms, 4×4×4 k-mesh): 2.1 min on 16 vCPUs (Intel Xeon).", "r²SCAN+SOC single point with independent-particle optics (12 atoms, 5×5×5 k-mesh, 10×10×10 k-mesh for the optics, 150 empty bands): 41 min on 32 vCPUs (Intel Xeon).", "r²SCAN single point with independent-particle optics (12 atoms, 5×5×5 k-mesh, 10×10×10 k-mesh for the optics, 75 empty bands): 5.4 min on 16 vCPUs (Intel Xeon).", "r²SCAN single point with independent-particle optics (12 atoms, 96 k-points, 75 empty bands, k·p interpolation between the k-points): 30 min on 4 vCPUs (Intel Xeon).", "Together these used 29 vCPU-hours."]}}